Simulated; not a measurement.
{"formula": "LaAsO4", "space_group": "P2_1/c", "property": "phonon spectrum", "method": {"name": "harmonic phonons by finite displacements in r²SCAN", "program": "The DFT code for the forces and phonopy 4.13 for the interpolation, with our own scripts for the force constants and sums", "known_error": "In our tests of r²SCAN on insulators without moments, the highest optical frequency at Γ, without any longitudinal shift, was typically 1.3% from the measured one (91 crystals) and the entropy at 298 K 1.2% (62), with nine in ten within about 6 and 4%, but one soft polar mode was 30% too low."}, "notes": ["The force constants are from frozen waves at 8 distinct wavevectors, on a superlattice that is at least 13 Å across.", "The LO–TO splitting is from Born charges and ε∞ found by perturbation theory with r²SCAN.", "The optical frequencies at Γ are without the shift of the longitudinal modes.", "The sums over the modes are given whether or not the crystal survives to each temperature, and leave out anharmonicity and thermal expansion.", "An instability between the calculated wavevectors could be missed, as could a weak one to a uniform strain.", "The Debye temperature is that of a Debye spectrum with the same mean frequency, and can lie far from the usual one, which rests on the sound waves.", "The dispersion's lines are in the reciprocal axes of the conventional cell, and run from Γ up to the wave that doubles the primitive cell. A point with * is interpolated, which is least sure for the lowest branches, and can make a real mode imaginary. At ζ = 0 the longitudinal modes have their shift for that direction.", "Wavevectors q are in the reciprocal axes of the conventional cell.", "The remaining notes are on the crystal's structure and ground state.", "The gap in r²SCAN is typically 20 to 30% too narrow, by our tests."], "structure": {"cell": {"a": 6.777, "b": 7.234, "c": 8.448, "beta": 126.32}, "sites": [["La", "4e", 0.1829, 0.1544, 0.2823], ["As", "4e", 0.3094, 0.6632, 0.1958], ["O", "4e", 0.1067, 0.6597, 0.6103], ["O", "4e", 0.1791, 0.0019, 0.7471], ["O", "4e", 0.3416, 0.6086, 0.0174], ["O", "4e", 0.3986, 0.2142, 0.1195]], "relaxed_in": "r²SCAN", "starting_structure": "a calculated one from the Materials Project"}, "values": {"has_imaginary_modes": false, "highest_frequency_cm-1": 914, "optical_frequencies_at_gamma_cm-1": [73, 79, 81, 91, 91, 102, 109, 114, 120, 127, 128, 132, 132, 149, 150, 151, 151, 155, 167, 175, 175, 178, 183, 194, 205, 206, 214, 216, 223, 241, 243, 243, 259, 294, 309, 313, 324, 338, 355, 375, 380, 396, 399, 405, 405, 419, 430, 430, 436, 444, 448, 468, 472, 773, 785, 793, 802, 806, 806, 810, 831, 832, 834, 835, 835, 851, 851, 860, 866], "highest_longitudinal_frequency_at_gamma_cm-1": 911, "frequencies_at_zone_boundary_cm-1": {"q = (0, 0, 1/2)": [49, 49, 66, 66, 85, 85, 90, 90, 101, 101, 118, 118, 136, 136, 141, 141, 152, 152, 158, 158, 167, 167, 184, 184, 188, 188, 195, 195, 203, 203, 222, 222, 235, 235, 245, 245, 303, 303, 318, 318, 347, 347, 385, 385, 398, 398, 408, 408, 427, 427, 442, 442, 460, 460, 470, 470, 775, 775, 799, 799, 813, 813, 827, 827, 834, 834, 844, 844, 848, 848, 883, 883], "q = (0, 1/2, 0)": [51, 51, 65, 65, 84, 84, 100, 100, 109, 109, 113, 113, 120, 120, 137, 137, 145, 145, 150, 150, 163, 163, 183, 183, 194, 194, 204, 204, 211, 211, 216, 216, 241, 241, 249, 249, 291, 291, 332, 332, 368, 368, 386, 386, 391, 391, 408, 408, 425, 425, 440, 440, 447, 447, 472, 472, 787, 787, 807, 807, 815, 815, 821, 821, 832, 832, 845, 845, 857, 857, 869, 869], "q = (0, 1/2, 1/2)": [56, 56, 82, 82, 84, 84, 100, 100, 108, 108, 111, 111, 134, 134, 139, 139, 156, 156, 163, 163, 173, 173, 176, 176, 178, 178, 199, 199, 213, 213, 218, 218, 229, 229, 247, 247, 304, 304, 316, 316, 369, 369, 379, 379, 391, 391, 404, 404, 430, 430, 442, 442, 462, 462, 463, 463, 785, 785, 791, 791, 813, 813, 826, 826, 839, 839, 841, 841, 865, 865, 869, 869], "q = (1/2, 0, 0)": [60, 73, 73, 84, 86, 92, 99, 103, 113, 116, 123, 124, 128, 131, 140, 153, 153, 162, 162, 173, 173, 175, 175, 180, 183, 185, 196, 205, 205, 214, 216, 218, 238, 242, 247, 275, 294, 306, 312, 324, 350, 354, 367, 379, 380, 387, 388, 412, 412, 414, 416, 423, 480, 486, 486, 498, 780, 781, 789, 796, 798, 814, 818, 820, 830, 833, 837, 844, 854, 861, 874, 914], "q = (1/2, 0, 1/2)": [63, 63, 67, 67, 97, 97, 100, 100, 113, 113, 117, 117, 132, 132, 139, 139, 147, 147, 165, 165, 169, 169, 181, 181, 192, 192, 198, 198, 213, 213, 217, 217, 240, 240, 256, 256, 300, 300, 321, 321, 346, 346, 382, 382, 391, 391, 397, 397, 405, 405, 422, 422, 487, 487, 498, 498, 780, 780, 799, 799, 806, 806, 820, 820, 833, 833, 839, 839, 850, 850, 893, 893], "q = (1/2, 1/2, 1/2)": [71, 71, 91, 91, 93, 93, 101, 101, 113, 113, 121, 121, 134, 134, 137, 137, 154, 154, 158, 158, 173, 173, 184, 184, 188, 188, 201, 201, 211, 211, 213, 213, 244, 244, 256, 256, 290, 290, 322, 322, 367, 367, 371, 371, 393, 393, 395, 395, 401, 401, 420, 420, 485, 485, 496, 496, 787, 787, 805, 805, 805, 805, 816, 816, 831, 831, 841, 841, 851, 851, 890, 890], "q = (1/2, 1/2, 0)": [79, 79, 89, 89, 98, 98, 105, 105, 116, 116, 118, 118, 135, 135, 137, 137, 144, 144, 162, 162, 174, 174, 182, 182, 190, 190, 202, 202, 217, 217, 223, 223, 231, 231, 263, 263, 302, 302, 318, 318, 361, 361, 366, 366, 388, 388, 397, 397, 412, 412, 417, 417, 477, 477, 494, 494, 784, 784, 792, 792, 802, 802, 824, 824, 837, 837, 845, 845, 851, 851, 892, 892]}, "dispersion_cm-1": {"(ζ, 0, 0)": {"ζ = 0": [0, 0, 0, 73, 79, 81, 91, 93, 102, 109, 114, 120, 127, 128, 132, 137, 149, 150, 151, 155, 160, 169, 175, 175, 183, 194, 205, 205, 206, 216, 223, 240, 241, 243, 251, 259, 294, 309, 316, 324, 338, 355, 378, 380, 399, 405, 405, 408, 419, 430, 436, 444, 448, 468, 472, 489, 773, 790, 793, 804, 806, 806, 810, 831, 833, 834, 835, 836, 851, 860, 866, 911], "ζ = 1/4*": [37, 45, 67, 74, 87, 94, 94, 101, 107, 112, 120, 123, 129, 132, 138, 144, 152, 153, 158, 159, 165, 169, 171, 177, 182, 190, 193, 207, 212, 221, 221, 229, 235, 241, 244, 269, 292, 309, 314, 323, 344, 355, 373, 378, 389, 398, 399, 410, 414, 418, 422, 430, 470, 478, 488, 488, 776, 784, 793, 799, 801, 812, 813, 828, 831, 832, 837, 841, 855, 857, 870, 912], "ζ = 1/2": [60, 73, 73, 84, 86, 92, 99, 103, 113, 116, 123, 124, 128, 131, 140, 153, 153, 162, 162, 173, 173, 175, 175, 180, 183, 185, 196, 205, 205, 214, 216, 218, 238, 242, 247, 275, 294, 306, 312, 324, 350, 354, 367, 379, 380, 387, 388, 412, 412, 414, 416, 423, 480, 486, 486, 498, 780, 781, 789, 796, 798, 814, 818, 820, 830, 833, 837, 844, 854, 861, 874, 914]}, "(0, ζ, 0)": {"ζ = 0": [0, 0, 0, 73, 79, 82, 91, 91, 102, 111, 114, 120, 127, 130, 132, 132, 149, 150, 151, 151, 157, 167, 175, 178, 183, 194, 205, 206, 214, 216, 223, 228, 241, 243, 243, 259, 294, 309, 313, 324, 355, 375, 379, 380, 396, 405, 405, 411, 419, 430, 436, 444, 447, 448, 468, 474, 785, 793, 802, 806, 806, 810, 827, 831, 833, 835, 835, 851, 851, 859, 860, 880], "ζ = 1/4*": [26, 35, 62, 73, 78, 82, 91, 95, 104, 107, 112, 118, 124, 126, 135, 137, 144, 146, 148, 159, 162, 166, 168, 186, 189, 193, 204, 205, 215, 217, 218, 219, 238, 244, 245, 256, 291, 299, 324, 330, 357, 375, 381, 385, 391, 401, 402, 416, 417, 430, 436, 445, 445, 448, 469, 473, 785, 791, 802, 806, 808, 814, 826, 827, 831, 833, 840, 849, 854, 859, 862, 877], "ζ = 1/2": [51, 51, 65, 65, 84, 84, 100, 100, 109, 109, 113, 113, 120, 120, 137, 137, 145, 145, 150, 150, 163, 163, 183, 183, 194, 194, 204, 204, 211, 211, 216, 216, 241, 241, 249, 249, 291, 291, 332, 332, 368, 368, 386, 386, 391, 391, 408, 408, 425, 425, 440, 440, 447, 447, 472, 472, 787, 787, 807, 807, 815, 815, 821, 821, 832, 832, 845, 845, 857, 857, 869, 869]}, "(0, 0, ζ)": {"ζ = 0": [0, 0, 0, 73, 79, 81, 91, 92, 102, 109, 114, 120, 127, 128, 132, 143, 149, 150, 151, 154, 155, 175, 175, 178, 183, 194, 203, 205, 206, 216, 223, 226, 241, 243, 244, 259, 294, 309, 318, 324, 338, 355, 380, 386, 399, 405, 405, 419, 428, 430, 436, 436, 448, 468, 472, 475, 773, 785, 793, 806, 806, 810, 831, 833, 834, 834, 835, 839, 851, 860, 866, 888], "ζ = 1/4*": [29, 34, 62, 62, 80, 84, 88, 96, 96, 106, 112, 124, 132, 132, 139, 140, 149, 150, 152, 159, 160, 167, 180, 181, 191, 191, 196, 202, 208, 213, 218, 224, 232, 241, 247, 254, 301, 307, 310, 326, 340, 355, 380, 390, 392, 401, 409, 418, 425, 428, 437, 441, 452, 466, 471, 473, 773, 780, 795, 802, 808, 814, 829, 829, 833, 834, 840, 841, 850, 852, 875, 887], "ζ = 1/2": [49, 49, 66, 66, 85, 85, 90, 90, 101, 101, 118, 118, 136, 136, 141, 141, 152, 152, 158, 158, 167, 167, 184, 184, 188, 188, 195, 195, 203, 203, 222, 222, 235, 235, 245, 245, 303, 303, 318, 318, 347, 347, 385, 385, 398, 398, 408, 408, 427, 427, 442, 442, 460, 460, 470, 470, 775, 775, 799, 799, 813, 813, 827, 827, 834, 834, 844, 844, 848, 848, 883, 883]}}, "density_of_states": {"bin_width_cm-1": 50, "percent_of_modes": [1, 9, 14, 13, 11, 3, 5, 9, 7, 5, 0, 0, 0, 0, 0, 5, 12, 5, 0]}, "mean_frequency_cm-1": 371, "mean_frequency_by_element_cm-1": {"La": 129, "As": 333, "O": 441}, "debye_temperature_of_the_mean_frequency_K": 712, "widest_gap_cm-1": 265, "branch_groups": [{"branches": 36, "range_cm-1": [0, 275], "kinetic_energy_percent": {"O": 47, "La": 33, "As": 20}}, {"branches": 20, "range_cm-1": [288, 508], "kinetic_energy_percent": {"O": 86, "As": 13}}, {"branches": 16, "range_cm-1": [773, 914], "kinetic_energy_percent": {"O": 86, "As": 14}}], "zero_point_energy_meV_per_atom": 69.0, "vibrational_free_energy_meV_per_atom": {"50 K": 69, "100 K": 67, "200 K": 56, "298 K": 37, "600 K": -54, "1000 K": -231}, "vibrational_entropy_J_per_K_mol_atoms": {"50 K": 1.7, "100 K": 6.1, "200 K": 14.6, "298 K": 21.4, "600 K": 36.1, "1000 K": 48.1}, "isochoric_heat_capacity_J_per_K_mol_atoms": {"50 K": 3.8, "100 K": 9.2, "200 K": 15.4, "298 K": 18.7, "600 K": 22.8, "1000 K": 24.1}, "isochoric_specific_heat_at_298_K_J_per_g_K": 0.404, "mean_on_site_force_constant_N_per_m": {"La": 170, "As": 796, "O": 250}, "rms_displacement_along_one_axis_at_298_K_Å": {"La": 0.075, "As": 0.07, "O": 0.102}, "rms_displacement_along_one_axis_at_0_K_Å": {"La": 0.034, "As": 0.035, "O": 0.061}, "rms_displacement_by_axis_at_298_K_Å": {"La": {"a": 0.078, "b": 0.072, "c": 0.074}, "As": {"a": 0.066, "b": 0.07, "c": 0.07}, "O": {"a": 0.096, "b": 0.105, "c": 0.098}}}, "ground_state": {"method": "r²SCAN", "program": "dft", "energy_above_hull_meV_per_atom": 0, "magnetic_order": "none"}, "notes_on_the_results": {"notes": ["The zone's boundary is listed only where a wave doubles the cell. The softest mode there has 55% of its kinetic energy on La, 25% on O and 19% on As, and moves the atoms mostly along a. O moves furthest."]}, "run_times": {"this_property": ["r²SCAN single point, 37 runs (24 atoms, 32 k-points): 21 to 50 s each on 4 vCPUs (AMD EPYC), summing to 22 min.", "r²SCAN single point, 126 runs (48 atoms, 16 k-points): 12 to 68 s each on 16 vCPUs (AMD EPYC), summing to 50 min.", "r²SCAN DFPT permittivity and Born charges with their ground state (24 atoms, 36 k-points, further k-points of its own for the field's response): 23 s on 16 vCPUs (AMD EPYC).", "phonopy, phonon spectrum and thermal properties from given force constants (24 atoms): 14 s on 4 vCPUs (Intel Xeon).", "phonopy, phonon density of states from given force constants (24 atoms): 5 s on 4 vCPUs (Intel Xeon).", "phonopy, phonon dispersion from given force constants (24 atoms): 2 s on 4 vCPUs (Intel Xeon).", "Together these used 15 vCPU-hours."]}}